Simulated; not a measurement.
{"formula": "Cu2CdSiSe4", "space_group": "I-42m", "property": "Raman spectrum", "method": {"name": "harmonic modes at Γ, from force constants, Born charges and Raman tensors by perturbation theory in r²SCAN, with Placzek's formula for a powder's areas at 532 nm and 300 K, off resonance", "program": "The DFT code, with our own scripts for the modes, their symmetries and their areas", "known_error": "In our tests on 40 insulators, half of 110 measured Raman lines were met within 1.4%, and nine in ten within 7%; the line of largest area was the one that is measured strongest in 8 of 10 crystals (whose spectra we took from memory), and no efficiency was set against a measured one."}, "notes": ["Strongest means of largest area. Widths aren't calculated, and a narrow line may stand taller.", "Only a few kinds of bond are examined in naming a mode's motion, so it may also stretch others.", "Copper's filled 3d levels lie too high in r²SCAN, which often makes the gap far too narrow, so the electrons' response may be several times too large.", "Stability away from Γ wasn't calculated.", "The remaining notes are on the crystal's structure and ground state.", "r²SCAN puts Cu's and Ag's filled d levels too high, so such a compound's gap is typically 0.6 to 1.1 eV too narrow, and can close."], "caution": "Some of these results are doubtful; see the notes after them.", "values": {"lines_allowed_by_symmetry": 14, "strongest_line_cm-1": 213, "strongest_line_percent_of_area": 50, "strongest_line_efficiency_1e-9_per_cm_per_sr": 9200, "total_efficiency_1e-9_per_cm_per_sr": 18000, "lines": [{"frequency_cm-1": 47, "symmetry": "E", "area_percent_of_strongest": null, "kinetic_energy_and_motion": "Cd 38%, Se 35%, Cu 28%"}, {"frequency_cm-1": 65, "symmetry": "B1", "area_percent_of_strongest": 5, "kinetic_energy_and_motion": "Cu 78%, Se 22%"}, {"frequency_cm-1": 75, "symmetry": "B2", "area_percent_of_strongest": 3, "kinetic_energy_and_motion": "Cd 63%, Se 24%"}, {"frequency_cm-1": 98, "symmetry": "E", "area_percent_of_strongest": 2, "kinetic_energy_and_motion": "Cu 60%, Se 33%"}, {"frequency_cm-1": 141, "symmetry": "B2", "area_percent_of_strongest": "<1", "kinetic_energy_and_motion": "Cu 71%, Se 27%; stretches Cu–Se"}, {"frequency_cm-1": 149, "symmetry": "E", "area_percent_of_strongest": "<1", "kinetic_energy_and_motion": "Cu 37%, Se 31%, Cd 29%"}, {"frequency_cm-1": 177, "symmetry": "A1", "area_percent_of_strongest": 18, "kinetic_energy_and_motion": "Se 100%"}, {"frequency_cm-1": 182, "symmetry": "E", "area_percent_of_strongest": 2, "kinetic_energy_and_motion": "Se 66%, Cu 20%; stretches Cu–Se"}, {"frequency_cm-1": 193, "symmetry": "E", "area_percent_of_strongest": 60, "kinetic_energy_and_motion": "Se 64%, Cu 34%; stretches Cu–Se"}, {"frequency_cm-1": 199, "symmetry": "B2", "area_percent_of_strongest": 3, "kinetic_energy_and_motion": "Se 81%, Cd 18%"}, {"frequency_cm-1": 201, "symmetry": "B1", "area_percent_of_strongest": 4, "kinetic_energy_and_motion": "Se 78%, Cu 22%; stretches Cu–Se"}, {"frequency_cm-1": 213, "symmetry": "A1", "area_percent_of_strongest": 100, "kinetic_energy_and_motion": "Se 100%"}, {"frequency_cm-1": 375, "symmetry": "E", "area_percent_of_strongest": 2, "kinetic_energy_and_motion": "Si 83%, Se 17%; stretches Si–Se"}, {"frequency_cm-1": 406, "symmetry": "B2", "area_percent_of_strongest": 1, "kinetic_energy_and_motion": "Si 85%; stretches Si–Se"}], "optical_modes_by_where_symmetry_allows_them": {"Raman": "2A1 + 2B1", "Raman and infrared": "4B2 + 6E", "neither Raman nor infrared": "A2"}, "mean_electronic_permittivity": 8.51}, "structure": {"cell": {"a": 5.733, "c": 10.897}, "sites": [["Cu", "4d", 0, 0.5, 0.25], ["Cd", "2a", 0, 0, 0], ["Si", "2b", 0, 0, 0.5], ["Se", "8i", 0.2229, 0.2229, 0.3687]], "relaxed_in": "r²SCAN", "starting_structure": "a calculated one from the Alexandria database"}, "ground_state": {"method": "r²SCAN", "program": "dft", "energy_above_hull_meV_per_atom": 0, "magnetic_order": "none"}, "notes_on_the_results": {"notes": ["Its lines under 50 cm⁻¹ aren't counted among the strongest, in the shares or in the efficiencies. They lie close to the laser's own line, and their areas go nearly as the inverse square of an unsure frequency. As calculated, and in percent of the strongest line above 50 cm⁻¹, the area is under 1 at 47 cm⁻¹.", "In the vibration at 213 cm⁻¹, with the largest move of an atom taken as 0.1 Å, the first-order changes of length include +0.10 Å for Si–Se (2.30 Å long), −0.04 Å for Cu–Se (2.41 Å long) and −0.03 Å for Cd–Se (2.66 Å long).", "With a least direct gap of only 0.75 eV in r²SCAN, the Raman strengths are rough, and in our test a gap of 1.2 eV gave ZnO the wrong strongest line. They grow fast as a gap narrows, so any error in the gap shows in them, and a laser of 2.33 eV that is near the real gap, or above it, gives other strengths, by resonance.", "Polar modes are given at their transverse frequencies, with only the Raman area that is scattered within about 15 cm⁻¹ of those. Their longitudinal and oblique waves scatter at other frequencies, up to 421 cm⁻¹, and are left out of the lines, the total and the shares."]}, "run_times": {"this_property": ["r²SCAN DFPT Γ-point phonons, permittivity and Born charges with their ground state (8 atoms, 200 k-points, further k-points of its own for the field's response): 71 s on 16 vCPUs (AMD EPYC).", "r²SCAN DFPT Raman tensors and χ⁽²⁾ with their ground state (8 atoms, 4×4×4 k-mesh, 11×11×11 k-mesh for the density and further k-points of its own for the field's response): 6.8 min on 16 vCPUs (AMD EPYC).", "Together these used 2.1 vCPU-hours."]}}